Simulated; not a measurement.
{"formula": "CaMg3Si4O12", "space_group": "C2", "property": "Seebeck coefficient against doping and temperature", "of": {"carriers": "electrons"}, "method": {"name": "Boltzmann equation at a constant relaxation time, on HSE06's bands with spin–orbit coupling, as our own script fitted them to its levels and r²SCAN's", "program": "The DFT code and BoltzTraP2 26.3.1", "known_error": "In our only tests with gaps over 1 eV in r²SCAN, on three oxides and TiCoSb, whose gaps reach 2.2 eV, it fell short of all 14 measured coefficients, typically by a third."}, "notes": ["BoltzTraP2 interpolated the bands from 221 k-points that symmetry leaves distinct, and misses further points near the edges by about 2 meV.", "Each mass is that of one parabolic band with as many electrons and the same conductivity or Seebeck coefficient.", "The values without an axis are for grains of all orientations side by side. In so low a symmetry the axes are the conductivity's principal ones, which are found anew at each doping and temperature.", "While one sign of carrier conducts, the coefficient depends on how the relaxation time changes with energy, and not on its length. The second set of values has scattering in proportion to the density of states, which in doped crystals missed measurements by more, nearly always falling short, and sometimes had the wrong sign.", "The highest power factor is sought among the dopings of 10¹⁷ to 10²¹ per cm³ that give the coefficient the carriers' own sign, and leave the Fermi level within 0.5 eV of the gap.", "Doping only moves the Fermi level in the static crystal's bands, which is crude at 10²¹ per cm³. Phonon drag and polarons are left out, and whether the crystal can be so doped or so heated isn't calculated.", "The remaining notes are on the crystal's structure and ground state.", "The gap in r²SCAN is typically 20 to 30% too narrow, by our tests."], "caution": "Some of these results are doubtful; see the notes after them.", "structure": {"cell": {"a": 9.721, "b": 8.889, "c": 5.247, "beta": 107.2}, "sites": [["Ca", "2a", 0, 0.0005, 0], ["Mg", "2a", 0, 0.6086, 0], ["Mg", "2b", 0, 0.447, 0.5], ["Mg", "2b", 0, 0.7966, 0.5], ["Si", "4c", 0.2068, 0.2908, 1.0033], ["Si", "4c", 0.2103, 0.1064, 0.5109], ["O", "4c", 0.1157, 0.6105, 0.3944], ["O", "4c", 0.1199, 0.7896, 0.8969], ["O", "4c", 0.1231, 0.4432, 0.8887], ["O", "4c", 0.1388, 0.9467, 0.4226], ["O", "4c", 0.1476, 0.2179, 0.2443], ["O", "4c", 0.1495, 0.1699, 0.7521]], "relaxed_in": "r²SCAN", "starting_structure": "a calculated one from the Materials Project"}, "values": {"net_doping_per_cm3": [1e+18, 1e+19, 1e+20, 1e+21], "seebeck_coefficient_microvolt_per_K": {"300 K": [-394, -204, -64, null], "600 K": [-484, -289, -117, null], "900 K": [-537, -340, -158, null]}, "seebeck_coefficient_with_scattering_by_density_of_states_microvolt_per_K": {"300 K": [-344, -162, -41, null], "600 K": [-435, -242, -81, null], "900 K": [-487, -291, -115, null]}, "seebeck_coefficient_by_axis_microvolt_per_K": {"best conducting": {"300 K": [-394, -204, -64, null], "600 K": [-484, -289, -117, null], "900 K": [-538, -341, -159, null]}, "second": {"300 K": [-394, -204, -64, null], "600 K": [-484, -288, -117, null], "900 K": [-537, -340, -158, null]}, "third": {"300 K": [-394, -204, -64, null], "600 K": [-484, -289, -117, null], "900 K": [-537, -340, -158, null]}}, "conductivity_over_relaxation_time_1e18_per_ohm_m_s": {"300 K": [0.06, 0.6, 5.7, null], "600 K": [0.059, 0.58, 5.7, null], "900 K": [0.057, 0.57, 5.5, null]}, "conductivity_over_relaxation_time_by_axis_1e18_per_ohm_m_s": {"best conducting": {"300 K": [0.063, 0.63, 6.0, null], "600 K": [0.061, 0.61, 5.9, null], "900 K": [0.06, 0.6, 5.8, null]}, "second": {"300 K": [0.06, 0.59, 5.7, null], "600 K": [0.058, 0.58, 5.6, null], "900 K": [0.056, 0.56, 5.5, null]}, "third": {"300 K": [0.058, 0.58, 5.5, null], "600 K": [0.056, 0.56, 5.4, null], "900 K": [0.055, 0.55, 5.3, null]}}, "fermi_level_above_the_conduction_band_bottom_eV": {"300 K": [-0.05, 0.02, 0.16, null], "600 K": [-0.16, -0.04, 0.15, null], "900 K": [-0.29, -0.11, 0.12, null]}, "conductivity_mass_in_electron_masses": {"300 K": [0.47, 0.47, 0.49, null], "600 K": [0.48, 0.48, 0.5, null], "900 K": [0.49, 0.5, 0.51, null]}, "seebeck_mass_in_electron_masses": {"300 K": [0.46, 0.46, 0.47, null], "600 K": [0.46, 0.46, 0.47, null], "900 K": [0.47, 0.47, 0.47, null]}, "highest_power_factor_over_relaxation_time_1e10_W_per_m_K2_s": {"300 K": 2.8, "600 K": 7.8, "900 K": 14}, "doping_at_that_power_factor_per_cm3": {"300 K": 3e+19, "600 K": 8e+19, "900 K": 1e+20}, "seebeck_coefficient_at_that_power_factor_microvolt_per_K": {"300 K": -130, "600 K": -134, "900 K": -135}, "gap_of_these_bands_eV": 6.72}, "ground_state": {"method": "r²SCAN", "program": "dft", "energy_above_hull_meV_per_atom": 16, "magnetic_order": "none"}, "notes_on_the_results": {"notes": ["The bands are r²SCAN's, corrected by a fit to HSE06's own levels at 38 k-points. Near the edges the fit misses a point that is left out of it by about 2 meV, on average.", "The bands have a gap of 6.72 eV, against a gap of 5.67 eV in r²SCAN with spin–orbit coupling.", "Within 0.3 eV of their bottom, the conduction bands have minima at Γ (one valley).", "A null Seebeck coefficient at one doping is where the Fermi level would lie over 0.5 eV beyond the gap, which wasn't calculated."]}, "run_times": {"this_property": ["r²SCAN+SOC single point with band energies, 5 runs (20 atoms, 45 k-points): from 13 s (bands at 8 k-points) to 53 s (bands at 79 k-points) on 16 vCPUs, summing to 3.2 min.", "Gaussian-process model of a hybrid's correction to the bands, 3 runs: 2 s each on 4 vCPUs, summing to 6 s.", "HSE06+SOC single point with band energies, 2 runs (20 atoms, 18 k-points, light settings): 1.8 min (bands at 18 k-points) and 2.9 min (bands at 12 k-points) on 16 vCPUs.", "BoltzTraP2, band interpolation and Boltzmann transport (20 atoms, 24 bands, 221 irreducible k-points): 9 s on 4 vCPUs (Intel Xeon).", "BoltzTraP2, band interpolation and search for valleys (20 atoms, 24 bands, 221 irreducible k-points): 4 s on 4 vCPUs (Intel Xeon).", "Together these used 2.1 vCPU-hours."]}}